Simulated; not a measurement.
{"film": "amorphous GeS₂", "guest": "Re", "charge": "0", "method": "Plane-wave PAW DFT in our DFT code, at Γ, in fixed periodic cells with one added atom of the guest. Many starts were proposed by a learned potential, and r²SCAN found every structure here, with a cutoff of 330 eV, coarse grids and a held total spin. Energies are single points at those structures, with a free spin and the program's search for lower electronic states, in r²SCAN, r²SCAN+rVV10 and PBEsol at 570 eV, and in HSE06 and DD-PBE0 at 510 eV. (The cutoffs are smooth, and the program's warnings quote their upper ends, 10% higher.) Another method may prefer another site, spin or path than r²SCAN's. DD-PBE0 is PBE0 with 1/ε∞ of exact exchange, here 0.23. A full shell with a wide gap was tested for a magnetic state only in r²SCAN. There is no spin–orbit coupling, and no thermal or zero-point term. A cell's highest filled and lowest empty Kohn–Sham levels are given where they lie at the guest, shifted for its images, which can put them outside the gap.", "cells": "The film is modelled by 6 periodic cells, with no surface, which were chosen from 10 for a low energy and a wide gap. First a learned NEP potential quenched them from the melt at a median rate of about 0.5 K/ps under 0.3 GPa, and the learned PET-MAD-S 1.6 annealed those. r²SCAN, in an earlier build of our DFT code, then aged each by keeping whichever of over 100 local disturbances lowered it, and r²SCAN+rVV10 relaxed it to zero stress. This record uses 2 of them. ", "check_against_measurements": "This film and charge haven't been checked. In the method's main check, which it missed, singly charged ions' barriers in SiO₂ and As₂Se₃ were about a quarter too low. Six looser comparisons were from 56% too low to 31% too high, and four disputed or doubtful measurements were missed by factors of 2 to 9.", "known_errors": "Cells' barriers scatter by a median 21% of their mean. A missed chain leaves a barrier too high, and a missed site too low. Searched twice as hard from another seed, 11 barriers under 2.8 eV moved by a mean of 7% (37% at worst). Higher ones are usually too high: 11 moved by a mean of 12% (39% at worst), mostly downwards. The RPA, at r²SCAN's structures, differed from 113 full shells' barriers by a mean of 4%, and VASP's r²SCAN from 14 barriers by 1%. In cells four times as large, 9 barriers at charge +1 moved by a mean of 1.4%, and 3 other saddles weren't found again. Real films have rarer and deeper traps, and other defects, than a few small cells do.", "film_alone": {"atoms_in_a_cell": {"Ge": 34, "S": 68}, "density_g_per_cm3": 2.77, "r²SCAN_permittivity_at_Γ_as_a_median_of_three_cells": {"static": 6.29, "optical": 4.33}, "flaws_summed_over_these_cells": {"Ge with 2 bonds": 3, "Ge with 3 bonds": 2}}, "definitions": "A cell's barrier is the highest top on the lowest chain of hops found that takes the guest from its lowest site to a site at least 10 Å away, and counts from the lowest site. The search, in r²SCAN, pulled the guest from the low sites in many directions, ran elastic bands between some of them, converged the saddles that mattered, and relaxed to both sides of each. The other methods were run only at the first site and r²SCAN's one or two highest tops, so they can miss their own highest. It's that atom's own barrier, with no field and no other defect. The charge is the whole cell's, and the barrier has no correction for its images. The film's strain energy is that of its atoms as they stand, with the guest taken away, over the untouched film. Its lasting change compares the last site with the first, each emptied and relaxed. Two of the film's atoms count as bonded up to 0.33 Å over their covalent radii's sum, unless both are Si, Ge, B or P and they share two or more N, O or C neighbours. A bond is listed as broken or made only if their distance also changes by over 0.5 Å, and a metal's contacts with metals, Si or Ge aren't listed.", "this_charge's_mean_energy_over_the_stablest_at_mid-gap_eV": {"r²SCAN": 0.0, "HSE06": 0.0}, "mean_barrier_eV": {"r²SCAN": 2.44, "r²SCAN+rVV10": 2.41, "PBEsol": 2.27, "HSE06": 2.54, "DD-PBE0": 2.52}, "methods_spread_percent_of_r²SCAN's": 11, "methods_agree_on_the_cells'_order": true, "rates": {"about": "log₁₀ of the rate a second of such a move, from each method's mean barrier, with an assumed prefactor of 10¹³ a second, no field, and the film and the charge unchanged. An error of 0.2 eV is 1.5 powers of ten at 400 °C.", "100 °C": {"r²SCAN": -20.0, "r²SCAN+rVV10": -19.5, "PBEsol": -17.7, "HSE06": -21.3, "DD-PBE0": -21.0, "r²SCAN's_slowest_and_fastest_cells": [-21.3, -18.6]}, "400 °C": {"r²SCAN": -5.3, "r²SCAN+rVV10": -5.0, "PBEsol": -4.0, "HSE06": -6.0, "DD-PBE0": -5.9, "r²SCAN's_slowest_and_fastest_cells": [-6.0, -4.5]}}, "by_cell": {"cell 1": {"search": "4 paths that a learned potential proposed, 948 pulls (392 of them drawing together atoms of the film that had lost a bond) and 34 bands met 702 sites and 50 converged saddles, in 54,191 force calls, of which the last 6,015 gained little or nothing.", "barrier_eV": {"r²SCAN": 2.34, "r²SCAN+rVV10": 2.28, "PBEsol": 1.97, "HSE06": 2.48, "DD-PBE0": 2.46}, "r²SCAN": {"lowest_site": {"film's_bonds_changed": {"broken": {"Ge–S": 2, "S–S": 1}, "made": {"Ge–S": 2}}, "neighbours_Å": "S 2.29, S 2.33, S 2.35, S 2.49, S 2.53, S 2.62", "guest's_Bader_charge_e": 1.29, "cell's_moment_μB": 3.0, "guest's_Hirshfeld_moment_μB": 1.69, "highest_filled_level": {"share_on_the_guest": 0.19}, "lowest_empty_level": {"share_on_the_guest": 0.28}, "film's_strain_energy_eV": 4.7, "atoms_within_3.6_Å_of_the_guest_xyz": "S 0.56 0.67 2.12; S 2.29 -0.19 -0.42; S -0.17 2.29 -0.50; S -0.06 -2.49 0.17; S 0.11 -0.38 -2.50; S -2.59 -0.26 0.26; Ge 2.18 2.06 -1.41; Ge -2.09 -2.35 1.07; Ge 2.90 0.98 1.57"}, "highest_top": {"distance_from_the_lowest_site_Å": 10.0, "film's_bonds_changed_since_then": {"broken": {"Ge–S": 5}, "made": {"Ge–S": 4, "Ge–Ge": 1}}, "neighbours_Å": "S 2.16, S 2.28, S 2.29, S 2.47, Ge 2.73, S 3.00, S 3.10", "guest's_Bader_charge_e": 1.14, "cell's_moment_μB": 3.0, "guest's_Hirshfeld_moment_μB": 1.39, "highest_filled_level": {"share_on_the_guest": 0.33}, "lowest_empty_level": {"share_on_the_guest": 0.43}, "film's_strain_energy_eV": 6.06, "atoms_within_3.6_Å_of_the_guest_xyz": "S -1.62 1.07 -0.96; S 0.35 -1.59 -1.60; S -1.34 -1.26 1.36; S 1.60 -0.35 1.84; Ge 0.50 -2.60 0.68; S 2.49 1.09 -1.27; S -0.19 2.72 1.46; Ge 3.01 1.10 0.94"}, "hops": [{"top_eV": 1.78, "neighbours_at_the_top_Å": "S 2.26, S 2.28, S 2.30, Ge 2.56, S 2.58, S 2.62, Ge 2.85", "next_site_eV": 0.32, "neighbours_there_Å": "S 2.27, S 2.33, S 2.37, S 2.37, S 2.52, Ge 2.87, Ge 3.00", "guest_moves_Å": 3.2, "film's_largest_move_Å": 5.1, "lesser_sites_passed": 7}, {"top_eV": 1.7, "top_is": "the highest point of a pull or a band, as no saddle converged", "neighbours_at_the_top_Å": "S 2.30, S 2.30, S 2.42, S 2.43, Ge 2.60, S 2.71, S 2.71, Ge 2.95", "next_site_eV": 0.8, "neighbours_there_Å": "S 2.21, S 2.28, S 2.30, S 2.55, S 2.68", "guest_moves_Å": 1.1, "film's_largest_move_Å": 1.0, "lesser_sites_passed": 1}, {"top_eV": 2.1, "neighbours_at_the_top_Å": "S 2.21, S 2.29, S 2.33, S 2.58, S 2.62", "next_site_eV": 0.53, "neighbours_there_Å": "S 2.24, S 2.26, S 2.48, S 2.53, Ge 2.57, S 2.73", "guest_moves_Å": 2.7, "film's_largest_move_Å": 3.6, "lesser_sites_passed": 4}, {"top_eV": 1.44, "neighbours_at_the_top_Å": "S 2.24, S 2.27, S 2.27, S 2.40, Ge 2.83", "next_site_eV": 0.22, "neighbours_there_Å": "S 2.34, S 2.35, S 2.40, S 2.44, S 2.49, S 2.55", "guest_moves_Å": 3.5, "film's_largest_move_Å": 4.5, "lesser_sites_passed": 8}, {"top_eV": 1.44, "top_is": "the highest point of a pull or a band, as no saddle converged", "neighbours_at_the_top_Å": "S 2.21, S 2.33, S 2.33, S 2.39, S 2.45", "next_site_eV": 0.25, "neighbours_there_Å": "S 2.27, S 2.31, S 2.34, S 2.34, S 2.53", "guest_moves_Å": 0.8, "film's_largest_move_Å": 1.7}, {"top_eV": 2.34, "neighbours_at_the_top_Å": "S 2.16, S 2.28, S 2.29, S 2.47, Ge 2.73, S 3.00, S 3.10", "next_site_eV": 1.66, "neighbours_there_Å": "S 2.16, S 2.30, S 2.35, S 2.38, S 2.64", "guest_moves_Å": 2.3, "film's_largest_move_Å": 2.5}], "film's_bonds_changed_at_the_end": {"broken": {"Ge–S": 5}, "made": {"Ge–S": 4, "Ge–Ge": 1}}, "lasting_change_in_the_film_eV": -1.05}}, "cell 2": {"search": "491 pulls (202 of them drawing together atoms of the film that had lost a bond) and 20 bands met 421 sites and 26 converged saddles, in 28,320 force calls, of which the last 4,609 gained little or nothing.", "barrier_eV": {"r²SCAN": 2.54, "r²SCAN+rVV10": 2.53, "PBEsol": 2.56, "HSE06": 2.6, "DD-PBE0": 2.57}, "r²SCAN": {"lowest_site": {"film's_bonds_changed": {"broken": {"Ge–S": 4}, "made": {"Ge–S": 1}}, "neighbours_Å": "S 2.25, S 2.26, S 2.26, S 2.50, Ge 2.54, Ge 2.61", "guest's_Bader_charge_e": 0.95, "cell's_moment_μB": 1.0, "guest's_Hirshfeld_moment_μB": 0.19, "film's_strain_energy_eV": 4.99, "atoms_within_3.6_Å_of_the_guest_xyz": "S 1.33 -1.81 0.21; S 0.60 1.99 0.89; S -2.03 -0.72 -0.67; S -0.81 -0.53 2.30; Ge 1.77 0.23 -1.81; Ge -0.82 1.28 -2.12; Ge 0.65 -2.36 2.30; Ge -2.83 -1.23 1.36"}, "highest_top": {"distance_from_the_lowest_site_Å": 2.0, "film's_bonds_changed_since_then": {"broken": {"Ge–S": 1}, "made": {"Ge–S": 2}}, "neighbours_Å": "S 2.23, S 2.32, S 2.50, S 2.51, S 2.55, Ge 2.85", "guest's_Bader_charge_e": 0.93, "cell's_moment_μB": 1.0, "guest's_Hirshfeld_moment_μB": 0.73, "lowest_empty_level": {"share_on_the_guest": 0.37}, "film's_strain_energy_eV": 3.73, "atoms_within_3.6_Å_of_the_guest_xyz": "S -1.52 -1.00 -1.30; S -0.38 -1.68 1.55; S 2.42 0.41 0.45; S -0.09 1.87 1.67; S 0.94 0.40 -2.34; Ge 2.30 -1.14 -1.24; Ge 2.11 2.00 -1.24; Ge -2.32 -2.40 0.27"}, "hops": [{"top_eV": 1.11, "neighbours_at_the_top_Å": "S 2.23, S 2.25, S 2.30, S 2.45, Ge 2.49, S 2.94", "next_site_eV": 0.17, "neighbours_there_Å": "S 2.25, S 2.26, S 2.26, S 2.41, S 2.48, Ge 2.79", "guest_moves_Å": 0.5, "film's_largest_move_Å": 3.3, "lesser_sites_passed": 5}, {"top_eV": 2.54, "neighbours_at_the_top_Å": "S 2.23, S 2.32, S 2.50, S 2.51, S 2.55, Ge 2.85", "next_site_eV": 0.41, "neighbours_there_Å": "S 2.29, S 2.38, S 2.39, S 2.39, S 2.52, S 2.54", "guest_moves_Å": 3.0, "film's_largest_move_Å": 2.0, "lesser_sites_passed": 2}, {"top_eV": 1.67, "neighbours_at_the_top_Å": "S 2.26, S 2.31, S 2.34, S 2.43, S 2.52, Ge 2.67", "next_site_eV": 0.47, "neighbours_there_Å": "S 2.27, S 2.27, S 2.47, S 2.49, Ge 2.53, S 2.65", "guest_moves_Å": 2.0, "film's_largest_move_Å": 2.6, "lesser_sites_passed": 1}, {"top_eV": 2.38, "neighbours_at_the_top_Å": "S 2.10, S 2.25, S 2.50, Ge 2.50, Ge 2.58, S 3.01", "next_site_eV": 0.21, "neighbours_there_Å": "S 2.20, S 2.26, S 2.27, S 2.30, S 2.46", "guest_moves_Å": 2.6, "film's_largest_move_Å": 1.6, "lesser_sites_passed": 8}, {"top_eV": 2.1, "neighbours_at_the_top_Å": "S 2.14, S 2.19, S 2.30, S 2.39, S 2.79", "next_site_eV": 0.34, "neighbours_there_Å": "S 2.07, S 2.26, S 2.32, S 2.36, Ge 2.60", "guest_moves_Å": 2.4, "film's_largest_move_Å": 2.1, "lesser_sites_passed": 2}, {"top_eV": 2.29, "top_is": "the highest point of a pull or a band, as no saddle converged", "neighbours_at_the_top_Å": "S 2.09, S 2.17, S 2.26, S 2.30", "next_site_eV": 1.67, "neighbours_there_Å": "S 2.10, S 2.19, S 2.29, S 2.31, S 2.60, Ge 2.93", "guest_moves_Å": 2.5, "film's_largest_move_Å": 1.7, "lesser_sites_passed": 5}], "film's_bonds_changed_at_the_end": {"broken": {"Ge–S": 6}, "made": {"Ge–Ge": 1, "Ge–S": 5}}, "lasting_change_in_the_film_eV": 1.56}}}, "doubts": ["Some of these results are doubtful; see the notes after them."], "notes_on_the_results": {"doubts": ["At the highest top in cell 1, the state in PBEsol has a moment of about 1 μB, but the structure was found with 3.", "At the lowest site in cell 1, the guest binds to or undoes a flaw of the cell's own (Ge with 2 bonds), which may hold some of the charge, and may be rarer in a real film.", "At the lowest site in cell 2, the guest binds to or undoes a flaw of the cell's own (Ge with 3 bonds), which may hold some of the charge, and may be rarer in a real film.", "In cell 2 the guest leaves the film damaged, so a lower way probably exists, which may be a collective one."]}, "run_times": ["further relaxations at one charge, in r²SCAN at the searches' cutoff, in our DFT code, 2 runs (103 atoms): 248 to 289 s each on one H100.", "a stretch of the search for hops, in r²SCAN at the searches' cutoff, in our DFT code, 10 runs (103 atoms): 472 to 4,248 s each on one H100.", "searches for saddles and their ends with a learned potential, and not DFT, 4 runs (103 atoms): 378 to 869 s each on one shared H100.", "saddles from proposed paths, in r²SCAN at the searches' cutoff, in our DFT code (103 atoms): 551 s on one H100.", "bands that could complete a lower chain, in r²SCAN at the searches' cutoff, in our DFT code, 3 runs (103 atoms): 97 to 149 s each on one H100.", "single points in r²SCAN, with the search for lower states, in our DFT code, 8 runs (102 to 103 atoms): 295 to 2,699 s each on 8 vCPUs (AMD EPYC 9755).", "single points in r²SCAN, then r²SCAN+rVV10, then PBEsol, with the search for lower states, in our DFT code, 5 runs (103 atoms): 409 to 828 s each on 8 vCPUs (AMD EPYC 9755).", "single points in HSE06, then DD-PBE0, with the search for lower states, in our DFT code, 5 runs (103 atoms): 34 to 55 s each on one H100.", "relaxations of the film with the guest taken out, in r²SCAN at the searches' cutoff, in our DFT code, 2 runs (102 atoms): 991 to 1,326 s each on 4 vCPUs (AMD EPYC 9755)."]}